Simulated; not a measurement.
{"formula": "NaTl2AsI6", "space_group": "R3", "property": "Bader charges", "method": {"name": "r²SCAN+rVV10, with Bader's analysis of the density", "program": "our DFT code", "known_error": "In our tests on over 100 crystals, our DFT code's and VASP's mean charges of an element differed by 0.01 e in the median, and by about 0.3 e at most, in perchlorates, where our DFT code's match a calculation with all the electrons."}, "notes": ["A Bader charge is not an oxidation state: in a salt it's usually smaller, and in an alloy it also counts how the atoms share the space.", "Our own script averages the atoms' charges, and gives any maximum of the density on a bond between two like atoms of a non-metal or metalloid to those atoms.", "The values leave out spin–orbit coupling.", "The remaining notes are on the crystal's structure and ground state.", "Without spin–orbit coupling, the gap in r²SCAN+rVV10 of a halide of Tl or Pb is typically about 10% too narrow.", "With spin–orbit coupling a gap in r²SCAN+rVV10 is usually too narrow, so it needn't be nearer the real one than the gap without."], "values": {"mean_charges_e": {"Na": 0.86, "Tl": 0.64, "As": 0.69, "I": -0.47}, "mean_basin_volumes_Å3": {"Na": 9.9, "Tl": 35.4, "As": 18.2, "I": 47.7}}, "structure": {"cell": {"a": 8.35, "c": 19.135}, "sites": [["Na", "3a", 0, 0, 0], ["Tl", "3a", 0, 0, 0.2219], ["Tl", "3a", 0, 0, 0.7367], ["As", "3a", 0, 0, 0.5062], ["I", "9b", 0.0313, 0.6107, 0.26], ["I", "9b", 0.0897, 0.3536, 0.089]], "relaxed_in": "r²SCAN+rVV10", "starting_structure": "a calculated one from the Alexandria database"}, "ground_state": {"method": "r²SCAN+rVV10", "program": "our DFT code", "energy_above_hull_meV_per_atom": 60, "magnetic_order": "none"}, "run_times": {"this_property": ["Our DFT code, r²SCAN+rVV10 single point with Bader charges (10 atoms, 98 k-points): 37 s on 4 vCPUs (Intel Xeon)."]}}